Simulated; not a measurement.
{"formula": "Mg2Al5", "space_group": "C2/c", "property": "orbital make-up of the electronic states", "method": {"name": "r²SCAN, with Löwdin's projections of the states", "program": "our DFT code", "known_error": "In our tests on 61 crystals, our DFT code and VASP agreed within 0.05 eV on a centre and 1 point on a share nine times in ten, but another choice of orbitals often changes a share by 10 to 60% of itself, and typically moves a centre by 0.1 eV, or by 0.3 for an early metal's d and 0.7 for a metal's p."}, "notes": ["Our DFT code projects the states on free atoms' orbitals, made orthogonal by Löwdin's method, and our own script averages over energy, so counts and shares are approximate.", "A shell's centre is the mean energy of the middle 80% of its filled states, over all its element's atoms, and its marks are the means around their 10% and 90% points. Its count includes its share of the bonds, so a formally empty shell has one too.", "Energies are from the Fermi level, and states are counted down to −17 eV. A shell may have gaps between its marks, so its centre is a mean and needn't be a level. Weight in a distant band can pull a mark far out, and the centre too.", "Densities of states are of both spins, and are converged to about 5%, except beside narrow peaks and in dips. Those at the Fermi level are averaged over about 0.1 eV, so beside a steep edge they take in its tail."], "caution": "Some of these results are doubtful; see the notes after them.", "values": {"filled_shells": {"Al 3p": {"electrons_per_atom": 2.4, "centre_eV": -3.88, "lower_mark_eV": -7.9, "upper_mark_eV": -0.7}}, "states_at_the_fermi_level_per_eV_per_atom": 0.36, "mean_states_per_eV_per_atom_in_ranges_from_the_fermi_level": {"−1.5 to 0 eV": 0.37, "−0.3 to 0 eV": 0.37, "0 to 0.3 eV": 0.38, "0 to 1.5 eV": 0.4}, "shares_at_the_fermi_level_percent": {"Al 3p": 60, "the rest": 40}, "states_at_the_fermi_level_per_eV_per_atom_of_its_element": {"Al 3p": 0.3}}, "structure": {"cell": {"a": 12.991, "b": 5.038, "c": 7.523, "beta": 92.97}, "sites": [["Mg", "8f", 0.0735, 0.1655, 0.1062], ["Al", "4e", 0, 0.6584, 0.25], ["Al", "8f", 0.1484, 0.3401, 0.4633], ["Al", "8f", 0.2142, 0.1725, 0.8195]], "relaxed_in": "r²SCAN", "starting_structure": "a calculated one from the Alexandria database"}, "ground_state": {"method": "r²SCAN", "program": "our DFT code", "energy_above_hull_meV_per_atom": 59, "magnetic_order": "none"}, "notes_on_the_results": {"notes": ["Within 1.5 eV of the Fermi level the density of states, per eV and atom and averaged over about 0.1 eV, is highest (0.43) at +1.25 eV. Within 1.5 eV of the Fermi level it is lowest (0.32) at the lower end of that range.", "The rest of the states lies in shells that aren't named, such as most elements' outer s, or in no orbital, as between the atoms. At the Fermi level it is so large that the named shells are a poor description. Most metals' empty p shells aren't projected on, so their neighbours' counts and shares take in part of that weight.", "The remaining notes are on the crystal's structure and ground state.", "Learned potentials relaxed some other structures of this formula and put them higher, and DFT didn't calculate them, so one may still be lower."]}, "run_times": {"this_property": ["Our DFT code, r²SCAN single point with density of states (14 atoms, 320 k-points, 1,764-point k-mesh for the density of states): 35 s on 16 vCPUs (AMD EPYC)."]}}